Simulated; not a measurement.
{"formula": "InN", "space_group": "P6_3mc", "property": "sound speeds, the Debye temperature, and rough estimates of the thermal conductivity", "method": {"name": "Christoffel's equation for sound, starting from the crystal as relaxed in PBE", "program": "dft", "run_in": "PBE", "by_quantity": ["Debye temperature, longitudinal speed of sound, transverse speed of sound: PBE, from the elastic constants"], "in_general": "The elastic constants, from strained cells in the ground state's own method, give the speeds and the Debye temperature. Cahill's model gives the conductivity of a glass, and Slack's formula a rough one for the crystal, with no scattering calculated and the anharmonicity guessed from Poisson's ratio. In our test on 51 measured crystals, with r²SCAN's elastic constants, Slack's was typically off by a factor of 2.6, either way. The ground state's own program gives the stresses. Our own scripts fit the elastic constants to them, and apply the published formulas."}, "structure": {"cell": {"a": 3.58, "c": 5.787}, "sites": [["In", "2b", "1/3", "2/3", 0], ["N", "2b", "1/3", "2/3", 0.3788]], "relaxed_in": "PBE", "starting_structure": "a measured one from the Crystallography Open Database"}, "values": {"longitudinal_sound_speed_of_a_polycrystal_in_km/s": 5.38, "shear_sound_speed_of_a_polycrystal_in_km/s": 2.83, "Debye_mean_of_the_sound_speeds_in_km/s": 3.16, "highest_sound_speed_in_any_direction_in_km/s": 5.57, "lowest_sound_speed_in_any_direction_in_km/s": 2.67, "acoustic_impedance_of_a_polycrystal_in_MRayl": 35.8, "Debye_temperature_from_the_elastic_constants_in_K": 373, "least_lattice_thermal_conductivity_at_300_K_by_Cahill's_model_in_W/(m_K)": 0.86, "lattice_thermal_conductivity_at_300_K_by_Slack's_formula_in_W/(m_K)": null}, "notes_on_the_results": {"notes": ["Sound, from the elastic constants by the DFT code's PBE: in a polycrystal 5.38 km/s lengthwise and 2.83 in shear, from a bulk modulus of 122 GPa, a shear modulus of 53.4 GPa and a density of 6.66 g/cm³. Its acoustic impedance is 35.8 MRayl.", "The three waves' speeds in km/s are 5.48, 2.84 and 2.67 along a; 5.57, 2.67 and 2.67 along c. Over all directions they range from 2.67 to 5.57.", "Debye temperature: 373 K, from a mean speed of 3.16 km/s, which is over the single crystal's directions and weights the slowest waves most.", "Cahill's model gives 0.86 W/(m K) at 300 K for the conductivity that its lattice would have as a glass, which is roughly the least that it could have.", "In PBE it is a metal, whose electrons carry and scatter heat, so Slack's estimate is left out."]}, "run_times": {"this_calculation": ["PBE relaxation in a fixed cell for the elastic constants, 4 runs (4 atoms, 5,733 k-points): from 20 s to 2.3 min (both of those: 4 steps) on 16 vCPUs (Intel Xeon), summing to 4.0 min."]}}